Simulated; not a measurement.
{"material": "amorphous Y₀.₉Al₀.₁O₁.₅ on InGaAs₂", "family": "amorphous insulators on silicon, germanium and other cubic channels", "design": {"channel": "InGaAs2", "host": "Y", "guest": "Al", "share": 0.1, "nitrogen": 0}, "what": "one cell of amorphous Y₀.₉Al₀.₁O₁.₅", "formula": "Al4Y36O60", "method": "Quenched from the melt with the learned potential PET-MAD, which also gave the vibrations, and relaxed with its cell in r²SCAN (our DFT code). The gap with vibrations is from one snapshot, so its difference from the gap at rest is noisy. A gap is at Γ. It passes over one filled level for every 20 anions, and up to as many empty ones that are spread over fewer than ten atoms. The optical permittivity is from r²SCAN in VASP.", "check_against_measurements": {"summary": "This method failed its check, against internal photoemission from one group on 12 channels and photoemission from seven groups on silicon. Between channels, a change in the insulator's conduction edge over the channel's valence edge was 0.68 eV off (root mean square), where 0.5 was allowed and predicting no change gives 0.70. A change of insulator was 0.69 eV off for electrons, against 0.64, and 0.87 for holes, against 0.92. Without silica, both were about twice as far off as predicting no change. Against internal photoemission, the conduction edges of insulators other than silica lay 0.5 eV too low on silicon, on average, and 0.5 eV too high on germanium. Barriers for holes were 0.7 eV too high on average, and Al₂O₃'s and HfO₂'s on silicon 0.9 to 2.3 eV too high. Nine of the alloy channels weren't compared, SiGe among them. The channel's gap, which the barrier for electrons subtracts, is unchecked, as are the density, the permittivity and the bonds.", "properties": {}}, "caveats": ["By our own rule, a cell is partly crystallised if its cations' strongest Bragg peak is over half a perfect crystal's. Glassy ones have 0.15 to 0.4 of it, and some lie between.", "The hybrid's gaps of these glasses can miss those of real films by about 2 eV either way. Silica's is 9.9 eV against a measured 8.9 (Afanas'ev and Stesmans, 2000)."], "quench_ps": 14.1, "partly_crystallised": true, "density_g_cm3": 4.691, "optical_permittivity_zz": 3.63, "gap_ev": {"r2scan": 3.951, "hse06": 4.947, "dielectric_dependent_pbe0": 5.906, "dielectric_dependent_pbe0_with_vibrations": 5.79}, "cations": {"Al": {"anions_around": 4.25, "median_bond_angstrom": 1.774}, "Y": {"anions_around": 6.056, "median_bond_angstrom": 2.276}}, "largest_force_left_ev_angstrom": 0.028, "structure_from_learned_potential": {"lattice_angstrom": [[11.462, 0.0, 0.0], [0.0, 11.462, 0.0], [0.0, 0.0, 11.462]], "sites_fractional": [["Y", 0.4538, 0.526, 0.0278], ["Y", 0.2519, 0.8035, 0.674], ["O", 0.5769, 0.3129, 0.3666], ["Al", 0.1218, 0.2483, 0.0233], ["Y", 0.8889, 0.8243, 0.1459], ["O", 0.5512, 0.6561, 0.3784], ["Y", 0.578, 0.1565, 0.655], ["Y", 0.5668, 0.1134, 0.3407], ["O", 0.2717, 0.6199, 0.6153], ["O", 0.396, 0.4595, 0.4793], ["Y", 0.3544, 0.0755, 0.8394], ["O", 0.138, 0.1725, 0.1557], ["Y", 0.0927, 0.1937, 0.3451], ["Y", 0.3709, 0.6678, 0.4446], ["O", 0.3764, 0.1701, 0.331], ["O", 0.1952, 0.907, 0.1201], ["O", 0.9153, 0.2626, 0.3302], ["Y", 0.7098, 0.9675, 0.8236], ["O", 0.1971, 0.3791, 0.3121], ["O", 0.7757, 0.3689, 0.1376], ["Y", 0.6725, 0.7219, 0.9946], ["Y", 0.141, 0.211, 0.7041], ["Y", 0.8722, 0.211, 0.8376], ["O", 0.2963, 0.8864, 0.8702], ["O", 0.6361, 0.9078, 0.9915], ["O", 0.1869, 0.4025, 0.7062], ["O", 0.979, 0.5121, 0.1869], ["O", 0.795, 0.6494, 0.4336], ["Y", 0.6189, 0.4628, 0.4919], ["O", 0.1959, 0.6193, 0.3596], ["Y", 0.5314, 0.8199, 0.243], ["O", 0.4866, 0.0583, 0.5198], ["Al", 0.6398, 0.3579, 0.2187], ["O", 0.982, 0.7971, 0.3072], ["Al", 0.5349, 0.9115, 0.5312], ["Y", 0.1987, 0.4971, 0.8771], ["Y", 0.1591, 0.5195, 0.1889], ["Y", 0.1002, 0.9647, 0.9062], ["O", 0.3874, 0.1144, 0.0178], ["Y", 0.7343, 0.7363, 0.6265], ["O", 0.9687, 0.2801, 0.6773], ["O", 0.7632, 0.1186, 0.9653], ["Y", 0.1839, 0.4628, 0.495], ["Y", 0.38, 0.3959, 0.6719], ["Y", 0.5752, 0.082, 0.0374], ["Y", 0.3018, 0.0886, 0.5066], ["O", 0.6246, 0.5817, 0.649], ["O", 0.4968, 0.4065, 0.1653], ["O", 0.0815, 0.8258, 0.7692], ["O", 0.9921, 0.0631, 0.7803], ["O", 0.9601, 0.8734, 0.9792], ["O", 0.3637, 0.2058, 0.6895], ["O", 0.9676, 0.2716, 0.0047], ["O", 0.7957, 0.4, 0.5287], ["O", 0.6953, 0.4902, 0.3008], ["O", 0.1751, 0.1649, 0.8993], ["O", 0.8393, 0.999, 0.2148], ["Y", 0.8815, 0.4469, 0.3411], ["Y", 0.8503, 0.2164, 0.5333], ["O", 0.9718, 0.0763, 0.4772], ["O", 0.7109, 0.7404, 0.2026], ["Y", 0.9401, 0.7206, 0.8511], ["O", 0.808, 0.4036, 0.8272], ["O", 0.8743, 0.856, 0.5492], ["O", 0.2118, 0.0202, 0.6658], ["O", 0.6267, 0.9012, 0.6519], ["Y", 0.3919, 0.3517, 0.3172], ["Y", 0.0218, 0.9554, 0.6199], ["O", 0.5448, 0.0765, 0.827], ["O", 0.6274, 0.5404, 0.9618], ["O", 0.0052, 0.5039, 0.4915], ["O", 0.4108, 0.4673, 0.8457], ["O", 0.4014, 0.8351, 0.5445], ["O", 0.9053, 0.6531, 0.6666], ["O", 0.6448, 0.1966, 0.1812], ["O", 0.6177, 0.9023, 0.3995], ["O", 0.5666, 0.3459, 0.6512], ["O", 0.4918, 0.9975, 0.197], ["Y", 0.3003, 0.0644, 0.1795], ["Y", 0.1687, 0.8417, 0.3192], ["O", 0.1865, 0.2461, 0.5111], ["O", 0.1856, 0.3888, 0.0297], ["O", 0.3493, 0.7865, 0.2785], ["O", 0.7584, 0.1352, 0.7032], ["Y", 0.9302, 0.4666, 0.6798], ["O", 0.0156, 0.538, 0.864], ["Y", 0.9794, 0.6993, 0.4818], ["Y", 0.3186, 0.7925, 0.0387], ["Y", 0.8386, 0.1812, 0.1382], ["Al", 0.694, 0.6428, 0.3206], ["O", 0.7155, 0.1126, 0.4602], ["O", 0.7561, 0.7767, 0.818], ["O", 0.1314, 0.8229, 0.5186], ["O", 0.8539, 0.6622, 0.0195], ["Y", 0.8173, 0.9631, 0.4009], ["O", 0.4888, 0.7118, 0.0725], ["O", 0.1979, 0.0246, 0.3563], ["Y", 0.6314, 0.4641, 0.7922], ["Y", 0.8819, 0.4706, 0.0169], ["O", 0.2599, 0.6134, 0.03]]}, "structure_after_r2scan": {"lattice_angstrom": [[11.832, -0.052, 0.079], [-0.052, 11.677, 0.047], [0.079, 0.047, 10.938]], "sites_fractional": [["Y", 0.4519, 0.5324, 0.0278], ["Y", 0.2484, 0.806, 0.6763], ["O", 0.572, 0.3131, 0.3715], ["Al", 0.1191, 0.2506, 0.0223], ["Y", 0.8835, 0.824, 0.1518], ["O", 0.5528, 0.6626, 0.3866], ["Y", 0.5857, 0.1563, 0.6463], ["Y", 0.5601, 0.114, 0.3393], ["O", 0.2612, 0.6232, 0.6266], ["O", 0.3953, 0.4633, 0.4853], ["Y", 0.3559, 0.0725, 0.8334], ["O", 0.1467, 0.1778, 0.1584], ["Y", 0.089, 0.1901, 0.3483], ["Y", 0.3706, 0.6651, 0.4462], ["O", 0.3793, 0.1724, 0.3311], ["O", 0.2023, 0.916, 0.112], ["O", 0.9179, 0.2651, 0.3322], ["Y", 0.7118, 0.9671, 0.8205], ["O", 0.2051, 0.3836, 0.312], ["O", 0.778, 0.3687, 0.1489], ["Y", 0.6744, 0.7207, 0.9907], ["Y", 0.134, 0.2101, 0.7065], ["Y", 0.8736, 0.2073, 0.84], ["O", 0.2978, 0.8863, 0.8665], ["O", 0.638, 0.9067, 0.997], ["O", 0.1964, 0.395, 0.7067], ["O", 0.9817, 0.5082, 0.1862], ["O", 0.798, 0.6537, 0.4268], ["Y", 0.617, 0.4604, 0.4961], ["O", 0.2031, 0.6172, 0.3603], ["Y", 0.5324, 0.8245, 0.2346], ["O", 0.483, 0.0497, 0.5253], ["Al", 0.636, 0.3599, 0.2194], ["O", 0.0008, 0.7837, 0.2908], ["Al", 0.5315, 0.9065, 0.5327], ["Y", 0.1929, 0.5083, 0.8647], ["Y", 0.1574, 0.5184, 0.1869], ["Y", 0.1039, 0.9643, 0.912], ["O", 0.3947, 0.1252, 0.0118], ["Y", 0.7393, 0.7322, 0.6238], ["O", 0.9689, 0.287, 0.6759], ["O", 0.7612, 0.1156, 0.9681], ["Y", 0.1809, 0.4667, 0.4995], ["Y", 0.383, 0.3834, 0.6771], ["Y", 0.5748, 0.0813, 0.0321], ["Y", 0.3041, 0.0929, 0.5088], ["O", 0.6462, 0.5718, 0.6598], ["O", 0.498, 0.4081, 0.1645], ["O", 0.082, 0.8284, 0.7719], ["O", 0.9942, 0.0658, 0.7804], ["O", 0.9648, 0.8716, 0.9861], ["O", 0.3666, 0.1996, 0.6822], ["O", 0.9673, 0.262, 0.0107], ["O", 0.792, 0.3985, 0.5272], ["O", 0.6878, 0.4942, 0.3022], ["O", 0.1766, 0.1607, 0.9026], ["O", 0.837, 0.9984, 0.225], ["Y", 0.8733, 0.4466, 0.3363], ["Y", 0.8511, 0.2185, 0.5312], ["O", 0.963, 0.077, 0.4772], ["O", 0.7052, 0.7421, 0.1997], ["Y", 0.9421, 0.7231, 0.8517], ["O", 0.8063, 0.3966, 0.8359], ["O", 0.8791, 0.8547, 0.5471], ["O", 0.2081, 0.021, 0.668], ["O", 0.6348, 0.8939, 0.6439], ["Y", 0.3911, 0.3522, 0.3194], ["Y", 0.025, 0.9549, 0.615], ["O", 0.5461, 0.0696, 0.8204], ["O", 0.6244, 0.5432, 0.968], ["O", 0.0045, 0.5048, 0.4879], ["O", 0.4186, 0.4647, 0.8475], ["O", 0.4039, 0.8275, 0.5486], ["O", 0.9047, 0.6529, 0.6647], ["O", 0.6408, 0.2005, 0.1775], ["O", 0.6133, 0.91, 0.3936], ["O", 0.5659, 0.3417, 0.6552], ["O", 0.4854, 0.9992, 0.1947], ["Y", 0.3015, 0.0714, 0.175], ["Y", 0.1746, 0.8439, 0.3138], ["O", 0.1847, 0.241, 0.5107], ["O", 0.1718, 0.393, 0.0187], ["O", 0.3513, 0.7851, 0.2688], ["O", 0.7602, 0.134, 0.7032], ["Y", 0.9136, 0.4682, 0.6755], ["O", 0.013, 0.5396, 0.8606], ["Y", 0.9815, 0.6988, 0.475], ["Y", 0.3213, 0.7909, 0.0409], ["Y", 0.8315, 0.181, 0.1467], ["Al", 0.6891, 0.6442, 0.3212], ["O", 0.7064, 0.1229, 0.4643], ["O", 0.7658, 0.7843, 0.8177], ["O", 0.1296, 0.822, 0.5152], ["O", 0.8509, 0.6585, 0.0202], ["Y", 0.7996, 0.9686, 0.4157], ["O", 0.4887, 0.7169, 0.0621], ["O", 0.1983, 0.0255, 0.3583], ["Y", 0.6325, 0.4511, 0.8037], ["Y", 0.8862, 0.4711, 0.0165], ["O", 0.2625, 0.6139, 0.0273]]}, "run_times": ["r²SCAN and HSE06 on the channel's crystal in our DFT code (8 atoms): 279 s on 16 vCPUs (AMD EPYC).", "melt, quench and vibrations of the glass with PET-MAD, 6 runs (100 atoms): 1,407 to 1,757 s each on 4 vCPUs (AMD EPYC).", "r²SCAN relaxation of the glass in our DFT code, 6 runs (100 atoms): 154 to 314 s each on 16 vCPUs (AMD EPYC).", "levels of the glass in our DFT code, once with HSE06 and twice with dielectric-dependent PBE0, 6 runs (100 atoms): 286 to 358 s each on 16 vCPUs (AMD EPYC, Intel Xeon).", "melt and quench of the insulator on the channel with PET-MAD, 10 runs (240 atoms): 413 to 1,044 s each on 16 vCPUs (Intel Xeon).", "r²SCAN relaxation of the stack in our DFT code, 10 runs (240 atoms): 258 to 469 s each on 16 vCPUs (AMD EPYC, Intel Xeon)."]}